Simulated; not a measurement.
{"formula": "YMo2Fe10", "space_group": "Immm", "property": "plasma frequency and Fermi velocity", "method": {"name": "r²SCAN", "program": "The DFT code and BoltzTraP2 26.3.1", "known_error": "In our tests on 28 metals, its plasma frequencies missed the measured ones by 13% in the median and were mostly too high, most of all in the magnets Fe and FeSn, at 1.7 and 2.6 times the measured."}, "notes": ["BoltzTraP2 interpolated the bands from 4508 irreducible k-points. The sums over the Fermi surface are at 300 K, without spin–orbit coupling. The plasma frequency is Drude's, unscreened. All electrons are taken to have one mean free path λ, which isn't calculated. Correlations that make electrons heavier are left out.", "These are the figures of the magnetic order that is given, and can change much with that order.", "The remaining notes are on the crystal's structure and ground state.", "r²SCAN puts the magnetic metals Cr, Fe and Co too low in energy beside many of their compounds, so one that has been made can seem unstable, most of all where that element is among its competing phases.", "r²SCAN can give a metal moments that are too large, or that the real one lacks, and can choose the wrong order."], "values": {"plasma_frequency_eV": 2.47, "rms_fermi_velocity_1e5_m_per_s": 2.37, "resistivity_times_mean_free_path_1e-16_ohm_m2": 21.6, "lowest_plasma_frequency_eV": 2.46, "highest_plasma_frequency_eV": 2.48, "resistivity_times_mean_free_path_along_best_axis_1e-16_ohm_m2": 20.7, "resistivity_times_mean_free_path_along_worst_axis_1e-16_ohm_m2": 23.1, "spin_polarisation_of_current_percent": 16}, "structure": {"cell": {"a": 4.84, "b": 8.531, "c": 8.597}, "sites": [["Y", "2a", 0, 0, 0], ["Mo", "4i", 0, 0, 0.3631], ["Fe", "4g", 0, 0.355, 0], ["Fe", "4h", 0, 0.2963, 0.5], ["Fe", "4j", 0.5, 0, 0.23], ["Fe", "8k", 0.25, 0.25, 0.25]], "relaxed_in": "r²SCAN", "starting_structure": "a calculated one from the Materials Project"}, "ground_state": {"method": "r²SCAN", "program": "dft", "energy_above_hull_meV_per_atom": 65, "magnetic_order": "ferromagnetic"}, "notes_on_the_results": {"notes": ["The plasma frequency is 2.48 eV along a, 2.46 along b and 2.46 along c, with a root mean square of 2.47.", "The resistivity times λ is 20.7 × 10⁻¹⁶ Ω m² along c, 21.0 along a and 23.1 along b, with a harmonic mean of 21.6.", "The mean plasma frequency is 1.88 eV for the majority spin and 1.60 eV for the minority spin, which add in squares. In these sums the two spins have 0.20 and 0.36 states per eV and atom, with root-mean-square velocities of 3.00 and 1.92 × 10⁵ m/s. With one relaxation time, the current's spin polarisation is 16%, in favour of the majority spin."]}, "run_times": {"this_property": ["r²SCAN single point with band energies, 27 runs (13 atoms, 500 k-points, spin-polarised): from 26 s (bands at 89 k-points) to 61 s (bands at 320 k-points) on 16 vCPUs (AMD EPYC), summing to 21 min.", "BoltzTraP2, band interpolation and Boltzmann transport, 4 runs (13 atoms, 15 bands): from 5 s (89 irreducible k-points) to 13 s (1,408 irreducible k-points) on 4 vCPUs (Intel Xeon), summing to 30 s.", "BoltzTraP2, band interpolation and Boltzmann transport (13 atoms, 15 bands, 4,508 irreducible k-points): 68 s on 32 vCPUs (AMD EPYC).", "Together these used 6.1 vCPU-hours."]}}